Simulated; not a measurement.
{"formula": "SiC", "crystal": "4H-SiC", "space_group": "P6_3mc", "property": "how much a point defect lowers the lattice thermal conductivity", "of": {"defect": "B between the atoms", "charge": 3, "unpaired_electrons": 0, "masses_amu": {"B": 10.8}, "1e20_per_cm3_as_percent_of_the_atoms": 0.1}, "series": ["Defects between the atoms in 4H-SiC, at a charge of +3, as scatterers of heat", "B between the atoms in 4H-SiC, at each charge, as a scatterer of heat", "B between the atoms in different crystals, at a charge of +3, as a scatterer of heat"], "method": {"programs": "VASP 6.6.1 for the forces, phono3py 4.13 for three-phonon scattering and the Boltzmann equation, FourPhonon 1.3 for four-phonon scattering, and our own scripts for the sum over the three lowest branches, isotope scattering (by Tamura's formula), relaxations, force constants and T-matrix", "steps": ["The defect's spin and starting structure were taken from a separate search of ours in VASP, among several structures. By that search's energies in r²SCAN, set against HSE06's band edges, this is its stable charge for Fermi levels from 0 to 1 eV above the valence-band top, in a gap of 3.14 eV.", "It was relaxed in r²SCAN in supercells of 72 and 256 sites, and from r²SCAN's structure in HSE06 and in PBEsol in 72, each at that method's own lattice constants, in a uniform background charge. Since one k-point can distort a defect in the small supercell, r²SCAN relaxed it there with 3 symmetric ones, and the force that one alone then leaves was taken out of the other two methods' relaxations. Its distances and stretching constants are given for the large supercell in r²SCAN, and for the small one in the other two.", "In each of those, force constants were calculated for the guest and its first neighbours, and for any far-moved or spin-bearing atoms and their neighbours, by moves of ±0.02 Å, with symmetry used for equivalent atoms. HSE06 and PBEsol take the change from the small supercell to the large one from r²SCAN. Further out, to about 8 Å, the change in the force constants comes from the defect's strain and the pure crystal's third-order constants.", "Each phonon's rate of scattering is the T-matrix's, which holds to all orders for one defect in an endless crystal (after Mingo and others, 2010). It's averaged over the defect's orientations, multiplied by the concentration, and added to the phonon's other rates. A rate that is given for a frequency is a weighted mean over the phonons within about 12% of it, each scaled to it as the fourth power (or within about 20% and as the square, for the pure crystal's). So near a sharp resonance it can be far from the rate at that very frequency. Mass and bonds interfere, so their separate parts don't add up to the whole. A resonance here is a frequency at which one scattering channel's phase shift rises through an odd multiple of π/2, where that channel scatters as strongly as it can. It may be sharp or very broad, and is counted only if the shift goes on by at least 0.1π before it falls back. The shifts are found with the crystal's spectrum smoothed over about 0.2% of its highest frequency, so a resonance that needs a sharper feature of that spectrum, such as a flat band's edge, isn't counted. In 200 tests on coarser grids of frequencies and wavevectors, 96% gave the same result within 3%. In the others the lowest resonance moved by up to 60%, or was found on only one grid.", "The pure crystal was relaxed in each method, at 0 K and with no thermal expansion. HSE06's was relaxed in r²SCAN with the hybrid's change in the forces and stress added, as found in a supercell of 72 atoms.", "Its harmonic force constants come from moving each atom by ±0.02 Å, in r²SCAN in a supercell of 256 atoms. HSE06's and PBEsol's are those, plus the method's own difference from r²SCAN in 72 atoms. Each supercell has one k-point, away from Γ, and a cutoff of 420 eV. The dipoles' long-range part has VASP's Born charges in PBEsol, and the electronic permittivity in r²SCAN from our DFT code. It's multiplied by 1.02 in HSE06 and 0.92 in PBEsol, as fitted to their distant force constants.", "Its third- and fourth-order constants were fitted to the forces in small, randomly shaken supercells, in r²SCAN and in PBEsol. HSE06 has no fit of its own. It takes r²SCAN's, with the third order multiplied by 1.03, the ratio of the two methods' cubic forces in one shaken supercell.", "The conductivity is the lattice's alone, with three-phonon, four-phonon and natural isotope scattering, and is a mean over directions unless one is named. Relaxation times were summed over a mesh of 3,703 wavevectors, except in the three lowest branches, which our own script summed over 6,000 distinct ones that crowd towards Γ. There the three- and four-phonon rates are interpolated, with the three-phonon ones near Γ calculated on meshes two and four times as fine. For longer waves than were calculated, both are taken to fall as the square of the frequency. What the full solution of the Boltzmann equation adds to the relaxation times' result was taken from a mesh of 1,125 wavevectors, and the tunnelling between branches was added."], "known_error": "This method missed our pass mark against measurements at 300 K. For 11 impurities that give few free carriers, r²SCAN's added thermal resistivity is typically off by a factor of 1.6, either way, where the mark was 1.5. The worst three are off by 2.5 to 3, and the conductivity itself typically by 22%. Of 21 pairs of their samples that differ clearly, 15 are in the right order. A twelfth impurity gave no result. No interstitial is in that check. It's much worse for dopants that give free carriers. For five in Si, 3C-SiC and GaN, the measured added resistivity is typically four times r²SCAN's, and can be far more, probably because the carriers' own scattering is left out. So these values aren't those of a crystal with that many free carriers. The change in the force constants is cut off beyond the nearest atoms, in every method alike. Against r²SCAN's own forces for a frozen sound wave, on ten dopants, that put the bonds' part of the scattering off by about 10% in the middle of the acoustic band, and by a typical factor of 1.5 (2.7 at worst) at the lowest frequencies tested, either way. Against published calculations of 12 defects, r²SCAN's added resistivity is within 40% for nine. For three shallow dopants it's about two to four times smaller than theirs, which we haven't explained."}, "results": {"r²SCAN": {"mean_conductivity_at_300_K_without_free_carriers_W_per_m_K": {"pure": 412, "1e17 per cm³": 412, "1e18 per cm³": 409, "1e19 per cm³": 383, "1e20 per cm³": 292, "1e21 per cm³": 171}, "defects_per_cm3_that_lower_it_by": {"a tenth": 1.6e+19, "half": 5e+20}, "with_1e20_defects_per_cm3": {"fall_at_300_K_percent": 29, "added_thermal_resistivity_at_300_K_m_K_per_kW": 1.0, "conductivity_at_300_K_with_part_of_the_scattering_W_per_m_K": {"the change of the bonds alone, as if the guest had no mass": 301}, "other_conductivities_W_per_m_K": {"across c, at 300 K": {"pure": 438, "with_defects": 304}, "along c, at 300 K": {"pure": 360, "with_defects": 268}, "at 200 K": {"pure": 898, "with_defects": 601}, "at 400 K": {"pure": 260, "with_defects": 192}, "at 600 K": {"pure": 150, "with_defects": 119}, "with boundaries that limit free paths to 20 nm, at 300 K": {"pure": 32.1, "with_defects": 24.7}, "with boundaries that limit free paths to 100 nm, at 300 K": {"pure": 93.8, "with_defects": 58.9}, "with boundaries that limit free paths to 1000 nm, at 300 K": {"pure": 233, "with_defects": 142}}, "below_which_half_of_the_heat_is_carried_by_relaxation_times_at_300_K": {"frequency_THz": {"pure": 5.1}, "free_path_nm": {"pure": 700}}, "mean_scattering_rates_of_phonons_at_300_K_per_ns": {"2 THz": {"by_the_defects": 0.026, "by_their_bonds_alone": 0.016, "in_the_pure_crystal": 1.9}, "3 THz": {"by_the_defects": 0.15, "by_their_bonds_alone": 0.11, "in_the_pure_crystal": 6.6}, "4 THz": {"by_the_defects": 0.6, "by_their_bonds_alone": 0.46, "in_the_pure_crystal": 6.6}, "6 THz": {"by_the_defects": 5.1, "by_their_bonds_alone": 4.5, "in_the_pure_crystal": 22}, "8 THz": {"by_the_defects": 58, "by_their_bonds_alone": 44, "in_the_pure_crystal": 30}, "12 THz": {"by_the_defects": 170, "by_their_bonds_alone": 150, "in_the_pure_crystal": 100}}}, "lowest_resonance": {"frequency_THz": 10}, "the_guest's_neighbours": [{"to": "1 C", "distance_Å": 1.73, "stretching_constant_eV_per_Å2": 2.4}, {"to": "3 C"}, {"to": "6 Si", "distance_Å": 2.31, "stretching_constant_eV_per_Å2": 5.4}], "principal_stiffnesses_against_moving_that_atom_alone_eV_per_Å2": {"B": [11.2, 11.2, 12.1]}}, "HSE06": {"mean_conductivity_at_300_K_without_free_carriers_W_per_m_K": {"pure": 454, "1e17 per cm³": 453, "1e18 per cm³": 450, "1e19 per cm³": 422, "1e20 per cm³": 322, "1e21 per cm³": 187}, "defects_per_cm3_that_lower_it_by": {"a tenth": 1.6e+19, "half": 5e+20}, "with_1e20_defects_per_cm3": {"fall_at_300_K_percent": 29, "added_thermal_resistivity_at_300_K_m_K_per_kW": 0.9, "conductivity_at_300_K_with_part_of_the_scattering_W_per_m_K": {"the change of the bonds alone, as if the guest had no mass": 332}, "other_conductivities_W_per_m_K": {"across c, at 300 K": {"pure": 482, "with_defects": 335}, "along c, at 300 K": {"pure": 396, "with_defects": 295}, "at 200 K": {"pure": 973, "with_defects": 652}, "at 400 K": {"pure": 287, "with_defects": 213}, "at 600 K": {"pure": 165, "with_defects": 131}, "with boundaries that limit free paths to 20 nm, at 300 K": {"pure": 33.0, "with_defects": 25.5}, "with boundaries that limit free paths to 100 nm, at 300 K": {"pure": 98.2, "with_defects": 61.8}, "with boundaries that limit free paths to 1000 nm, at 300 K": {"pure": 251, "with_defects": 153}}, "below_which_half_of_the_heat_is_carried_by_relaxation_times_at_300_K": {"frequency_THz": {"pure": 5.1}, "free_path_nm": {"pure": 820}}, "mean_scattering_rates_of_phonons_at_300_K_per_ns": {"2 THz": {"by_the_defects": 0.023, "by_their_bonds_alone": 0.013, "in_the_pure_crystal": 1.8}, "3 THz": {"by_the_defects": 0.14, "by_their_bonds_alone": 0.091, "in_the_pure_crystal": 6.0}, "4 THz": {"by_the_defects": 0.54, "by_their_bonds_alone": 0.4, "in_the_pure_crystal": 5.9}, "6 THz": {"by_the_defects": 4.6, "by_their_bonds_alone": 4.1, "in_the_pure_crystal": 20}, "8 THz": {"by_the_defects": 53, "by_their_bonds_alone": 43, "in_the_pure_crystal": 30}, "12 THz": {"by_the_defects": 170, "by_their_bonds_alone": 140, "in_the_pure_crystal": 91}}}, "lowest_resonance": {"frequency_THz": 11}, "the_guest's_neighbours": [{"to": "1 C", "distance_Å": 1.72, "stretching_constant_eV_per_Å2": 3.0}, {"to": "3 C"}, {"to": "6 Si", "distance_Å": 2.3, "stretching_constant_eV_per_Å2": 5.7}], "principal_stiffnesses_against_moving_that_atom_alone_eV_per_Å2": {"B": [12.2, 12.2, 13.1]}}, "PBEsol": {"mean_conductivity_at_300_K_without_free_carriers_W_per_m_K": {"pure": 415, "1e17 per cm³": 414, "1e18 per cm³": 411, "1e19 per cm³": 388, "1e20 per cm³": 297, "1e21 per cm³": 169}, "defects_per_cm3_that_lower_it_by": {"a tenth": 1.7e+19, "half": 4.9e+20}, "with_1e20_defects_per_cm3": {"fall_at_300_K_percent": 28, "added_thermal_resistivity_at_300_K_m_K_per_kW": 0.96, "conductivity_at_300_K_with_part_of_the_scattering_W_per_m_K": {"the change of the bonds alone, as if the guest had no mass": 308}, "other_conductivities_W_per_m_K": {"across c, at 300 K": {"pure": 440, "with_defects": 309}, "along c, at 300 K": {"pure": 363, "with_defects": 272}, "at 200 K": {"pure": 888, "with_defects": 594}, "at 400 K": {"pure": 262, "with_defects": 197}, "at 600 K": {"pure": 151, "with_defects": 122}, "with boundaries that limit free paths to 20 nm, at 300 K": {"pure": 31.6, "with_defects": 24.5}, "with boundaries that limit free paths to 100 nm, at 300 K": {"pure": 92.0, "with_defects": 58.6}, "with boundaries that limit free paths to 1000 nm, at 300 K": {"pure": 230, "with_defects": 144}}, "below_which_half_of_the_heat_is_carried_by_relaxation_times_at_300_K": {"frequency_THz": {"pure": 4.9}, "free_path_nm": {"pure": 850}}, "mean_scattering_rates_of_phonons_at_300_K_per_ns": {"2 THz": {"by_the_defects": 0.029, "by_their_bonds_alone": 0.017, "in_the_pure_crystal": 2.2}, "3 THz": {"by_the_defects": 0.17, "by_their_bonds_alone": 0.11, "in_the_pure_crystal": 6.0}, "4 THz": {"by_the_defects": 0.68, "by_their_bonds_alone": 0.5, "in_the_pure_crystal": 5.8}, "6 THz": {"by_the_defects": 6.0, "by_their_bonds_alone": 5.3, "in_the_pure_crystal": 23}, "8 THz": {"by_the_defects": 74, "by_their_bonds_alone": 58, "in_the_pure_crystal": 35}, "12 THz": {"by_the_defects": 180, "by_their_bonds_alone": 140, "in_the_pure_crystal": 100}}}, "lowest_resonance": {"frequency_THz": 11}, "the_guest's_neighbours": [{"to": "1 C", "distance_Å": 1.73, "stretching_constant_eV_per_Å2": 2.9}, {"to": "3 C"}, {"to": "6 Si", "distance_Å": 2.31, "stretching_constant_eV_per_Å2": 5.3}], "principal_stiffnesses_against_moving_that_atom_alone_eV_per_Å2": {"B": [11.3, 11.3, 12.1]}}}, "structure": {"host": {"cell_in_Å": {"r²SCAN": {"a": 3.076, "c": 10.071}, "HSE06": {"a": 3.069, "c": 10.048}, "PBEsol": {"a": 3.079, "c": 10.08}}, "sites_in_r²SCAN": [["Si", "2a", 0.0, 0.0, 0.0], ["Si", "2b", 0.3333, 0.6667, 0.25], ["C", "2a", 0.0, 0.0, 0.1874], ["C", "2b", 0.3333, 0.6667, 0.4381]], "starting_structure": "a calculated one from the Alexandria database"}, "the_guest's_place_in_r²SCAN_as_fractions_of_the_cell": [0.665, 0.332, 0.125], "nearby_atoms_in_r²SCAN_in_Å_from_the_guest_with_x_along_a_and_y_in_the_plane_of_a_and_b": [["B", 0.0, 0.0, 0.0], ["C", 0.0, 0.0, -1.73], ["C", -1.42, -0.82, 0.58], ["C", 1.43, -0.82, 0.58], ["C", 0.01, 1.65, 0.58], ["Si", -1.62, -0.94, -1.34], ["Si", -1.62, 0.94, 1.34], ["Si", 0.01, -1.87, 1.34], ["Si", 1.63, -0.94, -1.34], ["Si", 1.63, 0.94, 1.34], ["Si", 0.0, 1.88, -1.34]]}, "notes": {"on all the methods": ["These values are for this defect alone, spread at random, with no clusters or precipitates. The higher concentrations may be far more than the crystal can dissolve.", "A charged defect comes with free carriers or with other defects that balance its charge, and their own scattering is left out, as is any heat that carriers conduct. For a shallow dopant, the free carriers can scatter more than the dopant does.", "The charge's pull on the ions is included only within the supercell. In 16 tests in r²SCAN, carrying it on to 11 Å by Coulomb's law typically raised the added resistivity by about 10% (from −4 to +21%), so it's probably a little low here, unless other charges screen that pull. The rates at the lowest frequencies typically rose by half, and at most nearly threefold, while some others fell. In 56 more tests it moved the lowest resonance by over 10% in about a tenth, and at most by a factor of two.", "Spin–orbit coupling is left out.", "In r²SCAN, the added resistivity at 1e20 per cm³ changes by 1.7% without the finest mesh of wavevectors, by relaxation times.", "In the small supercell, one k-point leaves a force of up to 0.14 eV/Å in r²SCAN on the structure that was relaxed with several. So the defect feels its periodic images strongly there, and the other methods' differences from r²SCAN are less sure.", "The pure crystal's own force constants and scattering rates were calculated once beforehand, in 392 core-hours, which the runs below leave out.", "VASP prints its BRMIX warning once in a charged cell's first, rough run, since that starts from neutral atoms' density. That one is harmless."]}, "run_times": ["r²SCAN relaxation in VASP, 2 runs (73 to 257 atoms): 348 to 1,205 s each on 32 vCPUs (AMD EPYC, Intel Xeon).", "r²SCAN relaxation in VASP (73 atoms): 57 s on 16 vCPUs (Intel Xeon).", "r²SCAN force constants in VASP (73 atoms): 790 s on 16 vCPUs (AMD EPYC).", "the change in the force constants, and the supercell's stability, 4 runs: 2 to 3 s each on 4 vCPUs (AMD EPYC, Intel Xeon).", "r²SCAN force constants in VASP, 5 runs (257 atoms): 1,544 to 3,295 s each on 32 vCPUs (AMD EPYC, Intel Xeon).", "the T-matrix, and the Boltzmann equation in phono3py, 3 runs: 258 to 366 s each on 16 vCPUs (AMD EPYC).", "the scattering's phase shifts, for any resonances, 3 runs: 64 to 79 s each on 16 vCPUs (Intel Xeon).", "HSE06 relaxation in VASP (73 atoms): 315 s on 16 vCPUs (AMD EPYC).", "HSE06 force constants in VASP (73 atoms): 2,239 s on 16 vCPUs (AMD EPYC).", "PBEsol relaxation in VASP (73 atoms): 61 s on 16 vCPUs (AMD EPYC).", "PBEsol force constants in VASP (73 atoms): 923 s on 16 vCPUs (AMD EPYC)."]}